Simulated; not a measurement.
{"formula": "KAsSe2", "space_group": "Cc", "property": "relaxed structure and formation energy", "method": {"name": "r²SCAN+rVV10", "program": "dft", "known_error": "On compounds with a large volume per atom in our tests, it missed measured formation enthalpies by 0.06 eV per atom and volumes by 1.7% on average. Its competing phases and elements may have used any of our builds. Put on one zero, their energies agreed within 0.13 meV per atom in nine of ten, but about one magnetic run in fifty ended in another state."}, "notes": ["A learned potential took the relaxation's first steps, and DFT finished it. No distortion of lower symmetry was looked for, except any that an order of spins or orbitals brings, so the crystal may be unstable against one.", "The hull is built from a list of measured and predicted phases of these elements, in the same method. Most of those were relaxed by a learned potential and then loosely by DFT, which in a few left the potential's cell as it was.", "A label such as K1 counts that element's sites, in the structure's order.", "The formation energy is relative to bcc K, grey As and trigonal Se.", "The gap in r²SCAN+rVV10 is typically 20 to 30% too narrow, by our tests."], "values": {"formation_energy_eV_per_atom": -0.713, "energy_above_hull_meV_per_atom": 0, "cohesive_energy_eV_per_atom": 3.06, "band_gap_eV": 1.77, "gap_is_direct": false, "least_direct_gap_eV": 1.87, "density_g_per_cm3": 3.73, "volume_Å3_per_atom": 30.26, "magnetic_order": "none", "dimensions_of_bonding": 3, "is_polar": true, "nearest_neighbours_Å": {"As–Se": 2.3, "K–Se": 3.18}, "neighbours": {"K1": "7 Se at 3.18 to 3.53 Å and 2 As at 3.81 and 3.87 Å [2 more As at 4.12 Å]", "K2": "7 Se at 3.35 to 3.70 Å and 2 As at 3.62 and 3.88 Å [1 more As at 4.29 Å]", "As1": "3 Se (1 at 2.32, 1 at 2.46 and 1 at 2.47 Å) and 2 K at 3.81 and 3.88 Å", "As2": "3 Se (1 at 2.30, 1 at 2.45 and 1 at 2.47 Å) and 1 K at 3.62 Å", "Se1 and Se3": "1 As at 2.30 to 2.32 Å and 4 K at 3.18 to 3.52 Å", "Se2 and Se4": "2 As at 2.45 to 2.47 Å (97 to 98° apart) and 3 K at 3.27 to 3.70 Å"}, "lowest_mixture_of_other_formulas": [{"formula": "K4As2Se5", "space_group": "P2_1/c", "share_of_atoms": 0.688, "formation_energy_eV_per_atom": -0.951, "structure_is_from": "the Materials Project"}, {"formula": "As2Se3", "space_group": "P2_1/c", "share_of_atoms": 0.312, "formation_energy_eV_per_atom": -0.137, "structure_is_from": "the Materials Project"}], "energy_above_that_mixture_meV_per_atom": -16}, "measured": ["Measured at an unlisted temperature: a = 7.750 Å, b = 10.576 Å, c = 12.627 Å and β = 107.87° (Sheldrick and Häusler, Zeitschrift für anorganische und allgemeine Chemie 561, 139, 1988; COD 1540955). The relaxed volume is 1.7% smaller. In the measured cell, the relaxed fractional coordinates put every atom within 0.12 Å of its measured place.", "Measured on KAsSe2 (P1): volume 30.79 Å³/atom (diffraction)."], "structure": {"cell": {"a": 7.725, "b": 10.443, "c": 12.548, "beta": 106.95}, "sites": [["K", "4a", 0, 0.0304, 0], ["K", "4a", 0.205, 0.2778, 0.7652], ["As", "4a", 0.1005, 0.4086, 0.092], ["As", "4a", 0.2771, 0.1775, 0.3233], ["Se", "4a", 0.0565, 0.0242, 0.2613], ["Se", "4a", 0.106, 0.3786, 0.2885], ["Se", "4a", 0.3022, 0.2615, 0.0567], ["Se", "4a", 0.3045, 0.1973, 0.5234]], "relaxed_in": "r²SCAN+rVV10", "before_relaxation": {"source": "a measured one from the Crystallography Open Database", "space_group": "Cc", "cell": {"a": 7.75, "b": 10.576, "c": 12.627, "beta": 107.87}, "sites": [["K", "4a", 0, 0.0235, 0], ["K", "4a", 0.1959, 0.2688, 0.7615], ["As", "4a", 0.0861, 0.4028, 0.0823], ["As", "4a", 0.2651, 0.1805, 0.3166], ["Se", "4a", 0.0411, 0.0305, 0.2592], ["Se", "4a", 0.0983, 0.3786, 0.2776], ["Se", "4a", 0.2909, 0.2594, 0.0515], ["Se", "4a", 0.2957, 0.2072, 0.5143]]}}, "notes_on_the_results": {"notes": ["Through its 3 Se, each As shares corners with 2 As (As–Se–As 97 to 98°). That count leaves out K.", "Another structure of this formula, in space group Cc too but with its atoms arranged differently, lies 39 meV per atom above the crystal.", "No moments survive from a start with parallel spins.", "The band gap is indirect, from a point near k = (0, 0.35, 0) to a point near k = (0.05, 1, 0.16). The least direct gap lies at a point near k = (0.05, 1, 0.18). Here k is in the reciprocal axes of the conventional cell."]}, "run_times": {"relaxation_and_ground_state": ["r²SCAN+rVV10 single point, 2 runs (16 atoms): 16 s (24 k-points, spin-polarised) and 19 s (75 k-points) on 16 vCPUs (AMD EPYC).", "r²SCAN+rVV10 relaxation (16 atoms, 24 k-points, 8 steps): 22 s on 16 vCPUs (AMD EPYC).", "r²SCAN+rVV10 single point with band energies, 3 runs (16 atoms, 24 k-points): from 13 s (bands at 10 k-points) to 32 s (bands at 80 k-points) on 16 vCPUs (AMD EPYC), summing to 73 s.", "Together these used 35 vCPU-minutes."]}}